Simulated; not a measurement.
{"fragment": "CHCHCHCHCH", "formula": "C5H5", "face": "RhAl(110)", "about": "Part of a network of reactions for the thermal atomic layer deposition of RhAl on itself. The slab was cut from the crystal at rev-vdW-DF2's lattice (a = 2.990 Å), and is 6.4 Å thick, with its lowest 50% of atoms held and Al and Rh outermost. In rev-vdW-DF2 it had the lowest surface energy of 8 endings of 5 low-index faces that aren't polar, each in its smallest cell, at chemical potentials midway between those of the film's equilibria with its two neighbouring solids. In rev-vdW-DF2's tests of this slab with Cl, CO and an adatom, a finer k-mesh than the energies' moved an energy of adsorption by up to 0.04 eV (2.3%), a wider cell (where the site was the same) by 0.009 eV (0.5%), and more held layers by 0.06 eV (3.7%), where the percentages are of those energies' mean size.", "method": "Plane-wave PAW DFT. rev-vdW-DF2 made the structures and vibrations, from starts that learned potentials proposed, and r²SCAN+rVV10, optB88-vdW and RPBE are single points on those structures. optB88-vdW is close kin to rev-vdW-DF2, so their agreement shows little, and RPBE has no dispersion, so it binds large fragments too weakly. A star marks what is adsorbed. Each fragment is alone in its cell on a clean face, where a film that grows is crowded and rough. Energies are electronic, with no zero-point energy unless they say so. The slab is Al32Rh32, with its lowest 32 atoms held, in a cell of 1.01 nm² by 22.5 Å, with a dipole correction. Its k-mesh is 2×2 shifted for structures and 3×3 for energies, which are extrapolated from a Gaussian smearing of 0.2 eV. Each energy had a search for lower electronic states. rev-vdW-DF2's also tested for a magnet, and the other methods have spin only where it found one. Free molecules and solids were relaxed in rev-vdW-DF2 too, in cells and meshes of their own, and each method has one cutoff for them and the slab. Atoms count as bonded within 1.22 times the sum of their covalent radii plus 0.1 Å, and hollows of different stacking aren't told apart. Wavenumbers are with the slab held still, so by the reduced mass the stretch of a bond to one of its atoms is too low, by up to about half where that atom is much the lighter.", "search": "The learned potential PET-MAD relaxed 112 starts, which were made by docking it at random sites. It then tried 96 changes to the lowest. Another learned potential relaxed 144 more starts. DFT relaxed 5 of the proposed structures.", "known_errors": ["Against 9 binding energies of H, O and small molecules on Ru, Rh and Ir, derived from measurements, the mean absolute error was 0.33 eV (29% of the mean size) in rev-vdW-DF2, 0.49 (43%) in r²SCAN+rVV10, 0.33 (29%) in optB88-vdW and 0.29 (25%) in RPBE. In rev-vdW-DF2, all of them were too strong. RPBE's error is mostly that of NH₃ and two alkanes, which it binds too weakly or not at all. In rev-vdW-DF2, 7 differences between them of over 0.2 eV (0.61 on average) were 25% off, and 100% had the right sign. So rev-vdW-DF2 missed our pass mark (0.2 eV and 25%, with differences under 50% off and 85% right in sign). Trends between faces are barely tested. No measured case had a halogen, a precursor or a large ligand, or was on Mo or a compound.", "A random 75 early fragments were searched again, about three times as hard and from another seed. In rev-vdW-DF2 that found a state over 0.1 eV lower (3% of a mean formation energy) in 6 of them, by at most 0.8 eV. The larger ones among them had had about 50 to 65 starts on PET-MAD, where later ones have 112."], "first_starts_that_became_something_else_on_PET-MAD": {"(Cp)*": 13, "CHCHCHCCH* + H*": 2, "cyclo[CH(CHCH)CHCH]*": 1, "CH2CHCHCHC*": 1}, "formation_energy_eV": {"reaction": "5 CH4(g) → CHCHCHCHCH* + 7.5 H2(g)", "rev-vdW-DF2": 5.84, "r²SCAN+rVV10": 6.4, "optB88-vdW": 5.88, "RPBE": 7.7, "range": "1.86 eV, 29% of their mean size (0.56 eV without RPBE)", "signs": "agree"}, "in_rev-vdW-DF2": {"bonded": "C to 1 Al and 1 Rh (×2); C to 1 Rh (×2); C to 1 Al and 2 Rh", "bonds_to_the_slab_Å": {"C1–Al(s)": [2.01], "C1–Rh(s)": [2.26], "C3–Rh(s)": [2.25], "C5–Rh(s)": [2.32], "C5–Al(s)": [2.5], "C7–Rh(s)": [2.17], "C9–Al(s)": [1.99], "C9–Rh(s)": [2.42, 2.44]}, "own_bonds_Å": {"C1–C3": 1.41, "C3–C5": 1.46, "C5–C7": 1.45, "C7–C9": 1.43}, "bader_charge_e": -1.73, "bader_charges_e": {"C1": -0.72, "C3": -0.08, "C5": -0.22, "C7": -0.07, "C9": -0.75}, "work_function_eV": {"clean": 5.05, "with_it": 4.45}, "d_band_centre_of_the_bonded_atoms_when_clean_eV": -1.61, "largest_move_of_a_slab_atom_Å": 0.3, "wavenumbers_cm-1": "128 181 240 280 314 400 432 448 483 517 658 699 801 869 893 911 950 1029 1090 1165 1200 1228 1264 1377 1382 2787 2860 2957 3000 3021", "poses_and_their_eV_above_it_on_the_structures_mesh": [["C to 1 Al and 1 Rh (×2); C to 1 Rh (×2); C to 1 Al and 2 Rh", 0.0], ["C to 1 Al and 1 Rh (×2); C to 1 Al (×2); C to 1 Rh; H to 1 Rh", 0.05], ["C to 1 Al and 2 Rh; C to 1 Rh (×3); C to 1 Al and 1 Rh", 0.13], ["C to 1 Al and 1 Rh (×3); C to 1 Al (×2)", 0.17], ["C to 1 Al and 2 Rh (×2); H to 1 Rh (×2); C to 1 Al (×2)", 0.34]], "structure_Å": "C1 0.00 0.00 1.71; H2 0.10 0.96 2.24; C3 0.96 -0.97 2.06; H4 1.80 -0.71 2.72; C5 0.75 -2.40 1.83; H6 1.64 -3.04 2.03; C7 -0.50 -3.11 2.01; H8 -1.29 -2.62 2.61; C9 -0.62 -4.47 1.58; H10 -1.50 -4.99 2.02; Al(s) -1.38 -0.28 0.27; Rh(s) 1.34 -0.37 -0.08; Al(s) 2.23 -2.85 -0.12; Rh(s) -0.46 -2.73 -0.12; Al(s) 0.58 -5.32 0.25; Rh(s) -2.19 -5.12 -0.14"}, "run_times": ["a search for a fragment's poses with the learned potential PET-MAD (74 atoms): 306 s on 16 vCPUs (AMD EPYC).", "relaxations with a learned potential, and not DFT (74 atoms): 14 s on one shared H100.", "rev-vdW-DF2 relaxation of a slab, 6 runs (64 to 74 atoms): 21 to 131 s each on 16 vCPUs (AMD EPYC, Intel Xeon).", "rev-vdW-DF2 single point on a slab, with a search for lower electronic states, 4 runs (64 to 74 atoms): 12 to 175 s each on 16 vCPUs (AMD EPYC).", "r²SCAN+rVV10 single point on a slab, with a search for lower electronic states, 2 runs (64 to 74 atoms): 55 to 97 s each on 16 vCPUs (AMD EPYC).", "optB88-vdW single point on a slab, with a search for lower electronic states, 2 runs (64 to 74 atoms): 19 to 81 s each on 16 vCPUs (AMD EPYC, Intel Xeon).", "RPBE single point on a slab, with a search for lower electronic states, 2 runs (64 to 74 atoms): 16 to 73 s each on 16 vCPUs (AMD EPYC, Intel Xeon).", "rev-vdW-DF2 force constants of an adsorbate by finite differences in the DFT code, 2 runs (74 atoms): 264 to 296 s each on 16 vCPUs (AMD EPYC)."]}